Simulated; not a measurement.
{"molecule": "Co(SiCl3)(CO)", "what": "The cross section and rate for the ionisation of carbonyl(trichlorosilyl)cobalt by electrons, with its polarisability, in the gas", "formula": "CCl3CoOSi", "ligands": {"SiCl3": "trichlorosilyl", "CO": "carbonyl"}, "about": "Each species is calculated as one molecule in vacuum, in its lowest form found. Molecules are chosen to fill series, and some have never been made.", "series": ["The ions of Co(CO)X, in the gas", "The ions of Co(SiCl3)(CO)ₙ, in the gas"], "method": {"structure": "The lowest form found of the neutral, a triplet, from starts that the learned potential OrbMol-v2 proposed. It was relaxed in ωB97X-D3(BJ), in PySCF.", "cross_section": "The binary-encounter-Bethe (BEB) model of Kim and Rudd (Phys. Rev. A 50, 3954), a formula with no fitted constant, on the binding and kinetic energies of Hartree–Fock orbitals from PySCF 2.15.1. Those are in def2-TZVP. The level with the largest share (95%) of the orbital that ωB97X-D3(BJ)'s ion lacks is moved to ωB97M-V's vertical ionisation energy, as is any that lies above that, and the others keep Hartree–Fock's energies, which are often too deep. The rates depend strongly on those levels, so they're rougher than the peak. It's the total over all the ions that a collision gives, but leaves out excitation followed by autoionisation. Orbitals of like energies are listed together. Atoms beyond Ne have that basis uncontracted, and SBKJC core potentials, after Huo and Kim (Chem. Phys. Lett. 319, 576). Ionisation from those cores is left out.", "on_G₀W₀'s_levels": "The same sum, on ωB97X-D3(BJ)'s orbitals in that basis, with their binding energies from PySCF's G₀W₀ (density-fitted, by analytic continuation), and with no level moved. Each estimates a band of the photoelectron spectrum, without spin–orbit coupling, though beyond about 20 eV a real band often breaks up into satellites. Levels that DFT puts deeper than 40 eV only keep DFT's energies, and are marked so. A level's make-up is Löwdin's, in the free atoms' orbitals. Each spin has levels of its own, which only roughly stand for the ion's multiplets.", "dipole_and_polarisability": "ωB97M-V without its VV10 term, in PySCF, with all electrons in x2c-TZVPPall and diffuse functions. The polarisability is the electronic part alone, from the dipole in small static fields."}, "checks_against_measurements": ["On 1 measured peak cross section of a transition metal's compound, BEB on Hartree–Fock's levels is off by 0.30 Å² (2.0%), but that is too few to judge. BEB on G₀W₀'s levels is off by 9.7%.", "The rates, and the cross sections away from the peak, aren't checked.", "On 23 measured first photoelectron bands of transition metals' compounds (mostly closed shells), G₀W₀ is off by a mean of 0.25 eV (2.6%) and at most 0.7 eV, which passes the limit of 5% that was set beforehand. Their deeper levels aren't checked.", "On 16 measured polarisabilities (of hydrides, halides, three metallocenes and OsO4), ωB97M-V is off by a mean of 0.31 Å³ (3.6%), which passes the limit of 6% that was set beforehand, as do its trends. It had no case like this one, so this counts as unchecked."], "doubts": ["Some of these results are doubtful; see the notes after them."], "vertical_ionisation_energy_eV": {"ωB97M-V": 9.1, "PBE0-D3(BJ)": 9.03, "r²SCAN-D4": 9.02, "B2GP-PLYP-D3(BJ)": 9.18, "CCSD(T)": 9.22}, "Hartree–Fock_orbitals_[binding_eV,kinetic_eV,electrons]": [[9.3, 22.2, 1, "moved to the ionisation energy"], [9.5, 22.3, 1], [11.5, 24.8, 2], [11.5, 156.3, 2], [11.9, 24.6, 2], [11.9, 40.3, 2], [12.7, 23.4, 3], [12.7, 64.3, 1], [12.8, 161.6, 1], [13.7, 33.4, 1], [13.8, 18.5, 1], [14.3, 75.4, 2], [14.5, 22.3, 2], [14.7, 150.1, 3], [14.8, 198.3, 1], [16.2, 212.9, 1], [18.0, 17.9, 2], [19.1, 54.8, 4], [19.2, 46.4, 1], [19.8, 75.4, 1], [23.6, 70.8, 2], [28.9, 14.8, 4], [30.0, 12.4, 2], [43.0, 78.5, 2], [76.3, 113.3, 3], [83.1, 114.9, 3], [119.8, 59.8, 1], [125.6, 60.4, 1], [311.2, 436.2, 2], [564.0, 794.4, 2]], "BEB_cross_section_Å²": {"10 eV": 0.14, "12 eV": 0.617, "15 eV": 2.62, "20 eV": 6.41, "30 eV": 11.8, "50 eV": 16.3, "70 eV": 17.4, "100 eV": 17.1, "200 eV": 14.0, "500 eV": 8.49, "1000 eV": 5.25}, "its_peak": {"eV": 77, "Å²": 17.5}, "BEB_rate_coefficient_for_Maxwellian_electrons_m³_per_s": {"kT = 2 eV": {"value": 4.3e-16, "with_the_methods'_highest_and_lowest_ionisation_energies": [4.2e-16, 4.4e-16]}, "kT = 3 eV": {"value": 3.5e-15, "with_the_methods'_highest_and_lowest_ionisation_energies": [3.5e-15, 3.6e-15]}, "kT = 5 eV": {"value": 2.3e-14, "with_the_methods'_highest_and_lowest_ionisation_energies": [2.3e-14, 2.3e-14]}, "kT = 10 eV": {"value": 1.2e-13, "with_the_methods'_highest_and_lowest_ionisation_energies": [1.2e-13, 1.2e-13]}}, "on_G₀W₀'s_levels": {"G₀W₀_levels_[binding_eV,kinetic_eV,electrons,make-up]": [[9.2, 25.8, 2, "44% Cl 3p, 21% Si 3p"], [9.4, 171.0, 2, "84% Co 3d"], [9.5, 204.8, 1, "99% Co 3d"], [10.9, 25.1, 2, "100% Cl 3p"], [11.2, 30.5, 4, "94% Cl 3p"], [11.2, 158.0, 3, "70% Co 3d, 22% Cl 3p"], [11.5, 101.8, 2, "54% Cl 3p, 43% Co 3d"], [11.5, 121.9, 1, "53% Co 3d, 41% Cl 3p"], [11.9, 212.9, 1, "99% Co 3d"], [12.0, 23.6, 2, "98% Cl 3p"], [12.9, 25.0, 1, "63% Cl 3p, 25% Si 3p"], [13.0, 18.7, 1, "66% Cl 3p, 26% Si 3p"], [13.7, 23.2, 4, "78% Cl 3p"], [16.6, 25.8, 1, "42% Cl 3p, 23% Si 3s"], [16.7, 29.8, 1, "34% Cl 3p"], [17.1, 38.2, 1, "17% C 2p"], [17.3, 56.8, 1, "18% C 2p"], [17.7, 55.4, 4, "67% O 2p, 29% C 2p"], [20.7, 69.9, 2, "50% O 2p, 22% C 2s"], [24.4, 15.0, 4, "87% Cl 3s"], [25.4, 12.3, 2, "75% Cl 3s"], [36.8, 79.6, 2, "57% O 2s"], [67.6, 113.6, 3, "100% Co 3p", "DFT's"], [70.6, 114.6, 3, "100% Co 3p", "DFT's"], [105.8, 59.8, 1, "98% Co 3s", "DFT's"], [108.5, 60.2, 1, "98% Co 3s", "DFT's"], [284.4, 435.4, 2, "99% C 1s", "DFT's"], [527.0, 793.7, 2, "100% O 1s", "DFT's"]], "BEB_cross_section_Å²": {"10 eV": 0.166, "12 eV": 1.02, "15 eV": 3.71, "20 eV": 8.16, "30 eV": 14.3, "50 eV": 19.3, "70 eV": 20.3, "100 eV": 19.8, "200 eV": 16.0, "500 eV": 9.73, "1000 eV": 6.0}, "its_peak": {"eV": 74, "Å²": 20.3}, "BEB_rate_coefficient_for_Maxwellian_electrons_m³_per_s": {"kT = 2 eV": 6e-16, "kT = 3 eV": 4.8e-15, "kT = 5 eV": 3e-14, "kT = 10 eV": 1.5e-13}, "agreement": "Its first level, at 9.22 eV, is 1% above ωB97M-V's vertical ionisation energy. Its peak is 16% above that on Hartree–Fock's levels, and its rate at kT = 3 eV is 35% above theirs."}, "in_ωB97M-V": {"dipole_moment_D": 6.44, "mean_polarisability_Å³": 16.8}, "atoms_in_ωB97X-D3(BJ)_Å": "Co 0.000 0.000 0.000; Cl -0.381 3.266 -1.745; Si -0.797 1.237 -1.841; Cl -0.032 0.632 -3.671; Cl -2.855 1.136 -2.078; C 0.607 -0.991 1.475; O 0.966 -1.587 2.363", "notes_on_the_results": {"doubts": ["The methods disagree on the form of Co(SiCl3)(CO): another is lower in r²SCAN-D4, by up to 0.12 eV.", "In ωB97M-V, Co(SiCl3)(CO)⁺ at the neutral's structure is a mixture of spins (⟨S²⟩ is 1.62, against 0.75 for a pure doublet), and no energy is corrected for that."]}, "run_times": ["ωB97X-D3(BJ) relaxations of a neutral species, with its vibrations, and its single points in four functionals and with spin–orbit coupling, and its ions at that structure, its Hartree–Fock orbitals and its dipole in small fields, in PySCF (7 atoms): 3,103 s on 8 vCPUs (AMD EPYC).", "ωB97X-D3(BJ) single points of a neutral and its cation, with the neutral's Hartree–Fock orbitals and G0W0 levels, in PySCF (7 atoms): 278 s on 4 vCPUs (Intel Xeon)."]}